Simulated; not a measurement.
{"formula": "Ca2Ni6SiB", "space_group": "R-3m", "property": "optical response and colour of a metal", "method": {"name": "r²SCAN", "program": "dft", "known_error": "In our tests on 21 metals, its reflectance near 633 nm missed the measured one by 4 percentage points in the median, but by 19 to 28 in copper, TiN and AuAl₂, and in an earlier test by 38 in VN."}, "notes": ["The spectrum is that of independent particles, without local fields or spin–orbit coupling. The free electrons' damping isn't calculated, but taken as 0.1 eV. The transitions between bands are smeared by 0.1 eV, and their lifetimes, which would smooth peaks and dips, are left out.", "A reflectance is a flat surface's at normal incidence, and the colour is that of its mirror reflection in daylight. They and ε are means over polarisations. The film is free-standing and has that mean ε, and the sunlight is AM1.5G. The sphere is far smaller than the wavelength, and a value for a range is a mean over photon energy.", "The lowest plasmon is taken as the first energy at which ε₁ rises through zero with an ε₂ under 2, or under 5 if that zero is sharp. The strongest peak of energy loss can lie far higher. Over 8 eV ε₁ often grazes zero, so the plasmon can be many eV wide, and another zero could have counted. Its energy hasn't been tested against measurement."], "structure": {"cell": {"a": 5.429, "c": 16.41}, "sites": [["Ca", "6c", 0, 0, 0.2833], ["Ni", "18h", 0.1484, 0.8516, 0.1123], ["Si", "3a", 0, 0, 0], ["B", "3b", 0, 0, 0.5]], "relaxed_in": "r²SCAN", "starting_structure": "a calculated one from the Alexandria database"}, "values": {"unscreened_plasma_energy_of_free_electrons_eV": 2.5, "least_unscreened_plasma_energy_over_polarisations_eV": 2.33, "polarisation_of_plasmon_and_onset": "none, as they are those of the mean ε", "lowest_plasmon_eV": 13.04, "interband_onset_eV": null, "reflectance_percent": {"450 nm": 50, "550 nm": 57, "633 nm": 59, "650 nm": 59}, "permittivity_at_633_nm": {"ε1": -6.2, "ε2": 16}, "interband_ε2": {"0.5 eV": 83, "0.75 eV": 69, "1 eV": 42, "1.25 eV": 28, "1.5 eV": 25, "2 eV": 15, "3 eV": 8.8, "5 eV": 4.8}, "plasmonic_quality_−ε1/ε2_at_633_nm": 0.39, "colour_CIELAB": {"L*": 80, "a*": -2, "b*": 6, "C*": 6}, "sunlight_absorbed_by_an_opaque_piece_percent": 38, "daylight_through_a_10_nm_film_percent": 30, "width_of_hyperbolic_range_eV": 0.0, "absorption_of_a_small_sphere_in_water_um2_per_um3": {"400 to 700 nm": 24, "700 to 1350 nm": 5.2}, "mean_interband_ε2_from_800_to_2500_nm": 47}, "ground_state": {"method": "r²SCAN", "program": "dft", "energy_above_hull_meV_per_atom": 51, "magnetic_order": "none"}, "notes_on_the_results": {"notes": ["The free electrons' plasma energy is 2.50 eV (2.6 across c and 2.3 along c). The mean ε₁ first rises through zero at 0.18 eV, but with an ε₂ of 179 that is too damped to count as a plasmon. The lowest zero that is sharp, or has little loss, is the plasmon at 13.04 eV.", "Up to 8 eV, the mean ε₂ of the transitions between bands has a local peak of 5.3 at 6.0 eV. It is already over 1 at 0.3 eV, the lowest energy that is looked at, so no onset is given. A clear window, in which it stays under 1 just above the plasmon, is looked for only where the plasmon lies under 5 eV.", "At 633 nm, depending on the polarisation, it reflects 56% across c and 63% along c, a contrast of 6 points by the unrounded values.", "Between 0.5 and 5 eV, a small sphere of it in water absorbs with its most prominent peak at 4.14 eV, where its cross-section for each volume is 80 μm² per μm³ and ε is −2.0 + 4.2i for the polarisation that absorbs most. The sphere's plasmon needs ε₁ near −3.5 and a small ε₂.", "From 0.33 eV to 1.46 eV, ε₁ is negative for one polarisation and positive for another, and that is the widest of several such stretches. But to count as hyperbolic it has to be larger in size than ε₂ in both, and no such range is 0.05 eV wide. Within that stretch it comes nearest at 0.77 eV, where ε is −20 + 74i across c and 17 + 59i along c."]}, "run_times": {"this_property": ["r²SCAN single point with independent-particle optics (10 atoms, 448 k-points, 153 bands, k·p interpolation between the k-points): 1.9 min on 4 vCPUs (AMD EPYC)."]}}